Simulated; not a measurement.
{"formula": "CaZn6Ga6", "space_group": "Immm", "property": "orbital make-up of the electronic states", "method": {"name": "r²SCAN, with Löwdin's projections of the states", "program": "our DFT code", "known_error": "In our tests on 61 crystals, our DFT code and VASP agreed within 0.05 eV on a centre and 1 point on a share nine times in ten, but another choice of orbitals often changes a share by 10 to 60% of itself, and typically moves a centre by 0.1 eV, or by 0.3 for an early metal's d and 0.7 for a metal's p."}, "notes": ["Our DFT code projects the states on free atoms' orbitals, made orthogonal by Löwdin's method, and our own script averages over energy, so counts and shares are approximate.", "A shell's centre is the mean energy of the middle 80% of its filled states, over all its element's atoms, and its marks are the means around their 10% and 90% points. Its count includes its share of the bonds, so a formally empty shell has one too.", "In our tests against measurement (in arXiv:1505.05245 and arXiv:2007.11150), r²SCAN put the d states of Zn and Cd 1.6 to 3.2 eV too high.", "Energies are from the Fermi level, and states are counted down to −17 eV. A shell may have gaps between its marks, so its centre is a mean and needn't be a level. Weight in a distant band can pull a mark far out, and the centre too.", "Densities of states are of both spins, and are converged to about 5%, except beside narrow peaks and in dips. Those at the Fermi level are averaged over about 0.1 eV, so beside a steep edge they take in its tail.", "The rest of the states lies in shells that aren't named, such as most elements' outer s, or in no orbital, as between the atoms. Most metals' empty p shells aren't projected on, so their neighbours' counts and shares take in part of that weight.", "The empty d shell of Ca is projected on for the shares, and not for the counts.", "The d shell of Ca is wide enough to take in part of the neighbours' states, so its weight at the Fermi level can be too high."], "structure": {"cell": {"a": 5.431, "b": 8.9, "c": 9.009}, "sites": [["Ca", "2a", 0, 0, 0], ["Zn", "4h", 0, 0.2706, 0.5], ["Zn", "8k", 0.25, 0.25, 0.25], ["Ga", "4g", 0, 0.3537, 0], ["Ga", "4i", 0, 0, 0.3501], ["Ga", "4j", 0.5, 0, 0.1917]], "relaxed_in": "r²SCAN", "starting_structure": "a calculated one from the Alexandria database"}, "values": {"filled_shells": {"Zn 3d": {"electrons_per_atom": 10.0, "centre_eV": -8.11, "lower_mark_eV": -8.6, "upper_mark_eV": -7.7}, "Ga 4s": {"electrons_per_atom": 1.5, "centre_eV": -6.19, "lower_mark_eV": -10.1, "upper_mark_eV": -1.4}, "Ga 4p": {"electrons_per_atom": 2.7, "centre_eV": -3.96, "lower_mark_eV": -8.8, "upper_mark_eV": -0.9}}, "states_at_the_fermi_level_per_eV_per_atom": 0.25, "mean_states_per_eV_per_atom_in_ranges_from_the_fermi_level": {"−1.5 to 0 eV": 0.27, "−0.3 to 0 eV": 0.27, "0 to 0.3 eV": 0.27, "0 to 1.5 eV": 0.33}, "shares_at_the_fermi_level_percent": {"Ga 4p": 45, "Ga 4s": 18, "Ca 3d": 7, "Zn 3d": 2, "the rest": 27}, "states_at_the_fermi_level_per_eV_per_atom_of_its_element": {"Ca 3d": 0.24, "Zn 3d": 0.011, "Ga 4s": 0.1, "Ga 4p": 0.25}}, "ground_state": {"method": "r²SCAN", "program": "our DFT code", "energy_above_hull_meV_per_atom": 91, "magnetic_order": "none"}, "notes_on_the_results": {"notes": ["Within 1.5 eV of the Fermi level the density of states, per eV and atom and averaged over about 0.1 eV, is highest (0.39) at the upper end of that range. Within 1.5 eV of the Fermi level it is lowest (0.24) at −1.30 eV."]}, "run_times": {"this_property": ["Our DFT code, r²SCAN single point with density of states, 2 runs (13 atoms, 8×8×8 k-mesh, 14×14×14 k-mesh for the density of states): 48 to 49 s each on 16 vCPUs (AMD EPYC).", "Of these, the runs added for the analysis of the shells (methods run: r²SCAN) used 13 vCPU-minutes.", "Of these, the runs added for the analysis of the Fermi level (methods run: r²SCAN) used 13 vCPU-minutes.", "A calculation may also rest on runs that weren't added for it."]}}